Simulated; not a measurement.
{"formula": "RbBi2(SeO3)F5", "space_group": "P2_1/c", "property": "refractive index and optical absorption", "method": {"name": "r²SCAN by independent particles, moved to HSE06's gap, without excitons, local fields, phonons or spin–orbit coupling", "program": "dft", "known_error": "In our tests on 54 crystals with direct gaps over 1.2 eV, it missed the refractive index measured below the gap by 3% on average, while Abbe numbers were about a quarter too high, and absorption near the edge was often only half the measured."}, "notes": ["If p, d or f levels of Bi form a band edge, spin–orbit coupling mixes them, which can brighten a weak or forbidden transition, though not one that parity forbids, and can shrink the spread between polarisations.", "The onsets share the error of HSE06's gap. In our tests on 56 compounds of Tl, Pb or Bi, HSE06 without spin–orbit coupling missed the measured gap by 0.5 eV on average, and was usually too wide.", "The remaining notes are on the crystal's structure and ground state.", "With spin–orbit coupling a gap in r²SCAN is usually too narrow, so it needn't be nearer the real one than the gap without."], "caution": "Some of these results are doubtful; see the notes after them.", "structure": {"cell": {"a": 9.493, "b": 8.86, "c": 8.954, "beta": 91.8}, "sites": [["Rb", "4e", 0.0128, 0.2431, 0.0213], ["Bi", "4e", 0.2571, 0.507, 0.2638], ["Bi", "4e", 0.2925, 0.5313, 0.7694], ["Se", "4e", 0.4811, 0.242, 0.4763], ["O", "4e", 0.3646, 0.7311, 0.9232], ["O", "4e", 0.4868, 0.6092, 0.6394], ["O", "4e", 0.4971, 0.0913, 0.3577], ["F", "4e", 0.0308, 0.0118, 0.7596], ["F", "4e", 0.1739, 0.748, 0.2154], ["F", "4e", 0.2098, 0.0236, 0.5119], ["F", "4e", 0.2154, 0.0134, 0.0117], ["F", "4e", 0.2335, 0.2466, 0.7663]], "relaxed_in": "r²SCAN", "starting_structure": "a measured one from the Crystallography Open Database"}, "values": {"refractive_index_at_long_wavelengths": 1.86, "electronic_permittivity": 3.45, "refractive_index_at_589_nm": 1.9, "refractive_index_at_589_nm_by_polarisation": {"at 28° from a": 1.85, "along b": 1.92, "at 29° from c": 1.92}, "birefringence_at_long_wavelengths": 0.071, "birefringence_at_589_nm": 0.075, "abbe_number": 31, "onset_of_direct_absorption_at_1_per_μm_eV": 4.9, "onset_above_band_gap_eV": 0.1, "onset_of_direct_absorption_at_10_per_μm_eV": 5.36, "direct_absorption_at_589_nm_per_μm": 0, "efficiency_of_an_ideal_solar_cell_0.5_μm_thick_by_direct_absorption_percent": 0.0}, "ground_state": {"method": "r²SCAN", "program": "dft", "energy_above_hull_meV_per_atom": 0, "magnetic_order": "none"}, "notes_on_the_results": {"notes": ["Every transition is moved up by 0.76 eV, which makes the least direct gap 4.80 eV, as in HSE06. That is also its band gap.", "The transition across r²SCAN's least direct gap, at Γ, is weak: its Kane energy 2|p|²/m is 0.96 eV, as a mean over polarisations. The first transition at that point whose mean Kane energy is 1 eV or more lies 0.43 eV higher.", "Some polarisation reaches 1 per μm at 4.81 eV, and at 5.21 eV all of them do, a spread of 0.39 eV. The first polarisation lies along b and the last at 35° from c, 90° apart.", "Up to 12 eV, the mean ε₂, smoothed by 0.1 eV, has peaks of 3.1 at 6.1 eV and 4.3 at 7.7 eV.", "Spin–orbit coupling, which is left out, narrows the least direct gap by 0.84 eV, and may move the onsets by as much.", "The remaining notes are on the crystal's structure and ground state.", "The crystal's relaxation began in space group P-1 with 48 atoms in the primitive cell, and ended within 0.03 Å of the higher symmetry of space group P2_1/c.", "The ground state's band edges weren't searched for again with spin–orbit coupling, so its gap with that may be too wide.", "Without spin–orbit coupling, a wide gap in r²SCAN of an oxide of Bi is typically within about 10% of the measured edge of absorption."]}, "run_times": {"this_property": ["HSE06 single point with band energies (48 atoms, 8 k-points, bands at 5 k-points): 63 s on 32 vCPUs (Intel Xeon).", "r²SCAN single point with independent-particle optics (48 atoms, 24 k-points, 371 bands, k·p interpolation between the k-points): 1.9 min on 16 vCPUs (Intel Xeon).", "r²SCAN single point with independent-particle optics (48 atoms, 24 k-points, 1 k-point for the optics, 86 empty bands): 75 s on 16 vCPUs (Intel Xeon).", "Together these used 84 vCPU-minutes."]}}